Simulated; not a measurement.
{"formula": "CdBeO2", "space_group": "I-42d", "property": "electronic permittivity and Born charges", "method": {"name": "HSE06 perturbation theory, with the ions held, on the structure from r²SCAN", "program": "dft", "known_error": "In our tests of HSE06 on 19 crystals without moments, the electronic permittivity was typically 2% from the measured one, and at worst 35% too low."}, "notes": ["The indices and the reflectance, at normal incidence, hold well below the gap and above the vibrations, and the polarisability is by Clausius and Mossotti's relation. A single permittivity is a mean over directions, and the single index and the reflectance follow from the mean electronic permittivity. The principal indices are listed lowest first, and the birefringence is their spread.", "Tensors have x along a and y in the plane of a and b, and a Born tensor is that of the atom at its site's listed position, with a row for each direction of the field.", "The structure's stability wasn't tested in HSE06.", "The remaining notes are on the crystal's structure and ground state.", "The gap of an oxide of Zn, Cd, In or tetravalent Sn in r²SCAN is often half the real one."], "structure": {"cell": {"a": 4.648, "c": 7.667}, "sites": [["Cd", "4a", 0, 0, 0], ["Be", "4b", 0, 0, 0.5], ["O", "8d", 0.3496, 0.25, 0.125]], "relaxed_in": "r²SCAN", "starting_structure": "a calculated one from the Alexandria database"}, "values": {"electronic_permittivity": 3.96, "refractive_index": 1.99, "principal_refractive_indices": [1.973, 1.998, 1.998], "birefringence": 0.025, "reflectance_below_the_gap": 0.11, "electronic_polarisability_Å3_per_formula_unit": 4.91, "electronic_permittivity_tensor": [[3.99, 0, 0], [0, 3.99, 0], [0, 0, 3.89]], "born_charges_e": [{"site": "Cd", "mean": 2.32, "tensor": [[2.35, -0.13, 0], [0.13, 2.35, 0], [0, 0, 2.24]]}, {"site": "Be", "mean": 1.88, "tensor": [[1.92, 0.3, 0], [-0.3, 1.92, 0], [0, 0, 1.79]]}, {"site": "O", "mean": -2.1, "tensor": [[-2.05, 0, 0], [0, -2.23, 0.18], [0, 0.15, -2.02]]}]}, "ground_state": {"method": "r²SCAN", "program": "dft", "energy_above_hull_meV_per_atom": 108, "magnetic_order": "none"}, "notes_on_the_results": {"notes": ["The field's first k-mesh was too coarse, so HSE06's response is from a finer one."]}, "run_times": {"this_property": ["HSE06 single point (8 atoms, 75 k-points): 12 s on 16 vCPUs (AMD EPYC).", "HSE06 DFPT permittivity and Born charges with their ground state, 2 runs (8 atoms): 2.7 min (75 k-points) and 16 min (6×6×6 k-mesh, 6×6×6 k-mesh for the field's response in a reduced basis, 10×10×10 k-mesh for the sum of the electric susceptibility, 3×3×3 k-mesh for the exact exchange in that response) on 16 vCPUs.", "Together these used 5.0 vCPU-hours."]}}